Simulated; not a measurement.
{"formula": "SrCaNi2In4", "space_group": "Amm2", "property": "Bader charges", "method": {"name": "r²SCAN, with Bader's analysis of the density", "program": "our DFT code", "known_error": "In our tests on over 100 crystals, our DFT code's and VASP's mean charges of an element differed by 0.01 e in the median, and by about 0.3 e at most, in perchlorates, where our DFT code's match a calculation with all the electrons."}, "notes": ["Sites are numbered by element in the order of the structure's list, and are given only where an element's atoms differ by 0.05 e or more.", "A Bader charge is not an oxidation state: in a salt it's usually smaller, and in an alloy it also counts how the atoms share the space.", "Our own script averages the atoms' charges, and gives any maximum of the density on a bond between two like atoms of a non-metal or metalloid to those atoms.", "Electrons between the atoms, as in an electride, count as an atom's unless the density has a maximum there."], "structure": {"cell": {"a": 7.631, "b": 4.356, "c": 10.75}, "sites": [["Sr", "2a", 0, 0, 0], ["Ca", "2b", 0.5, 0, 0.1122], ["Ni", "2a", 0, 0, 0.277], ["Ni", "2b", 0.5, 0, 0.8368], ["In", "4c", 0.2002, 0, 0.7122], ["In", "4c", 0.3077, 0, 0.3989]], "relaxed_in": "r²SCAN", "starting_structure": "a calculated one from the Open Quantum Materials Database"}, "values": {"mean_charges_e": {"Sr": 1.31, "Ca": 1.37, "Ni": -0.77, "In": -0.29}, "charges_of_unlike_sites_e": {"Ni1": -0.73, "Ni2": -0.8}, "mean_basin_volumes_Å3": {"Sr": 19.1, "Ca": 15.0, "Ni": 19.0, "In": 26.6}}, "ground_state": {"method": "r²SCAN", "program": "our DFT code", "energy_above_hull_meV_per_atom": 35, "magnetic_order": "none"}, "run_times": {"this_property": ["Our DFT code, r²SCAN single point with Bader charges (8 atoms, 540 k-points): 51 s on 4 vCPUs (AMD EPYC)."]}}